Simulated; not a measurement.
{"formula": "LaMgAuTe3", "space_group": "P2_1/m", "property": "refractive index and optical absorption", "method": {"name": "r²SCAN+rVV10 by independent particles, moved to HSE06's gap, without excitons, local fields, phonons or spin–orbit coupling", "program": "dft", "known_error": "In our tests on 54 crystals with direct gaps over 1.2 eV, it missed the refractive index measured below the gap by 3% on average, while Abbe numbers were about a quarter too high, and absorption near the edge was often only half the measured."}, "notes": ["Coordinates of k are in the reciprocal axes of the conventional cell.", "The remaining notes are on the crystal's structure and ground state.", "The ground state's two gaps alone don't show whether spin–orbit coupling has inverted the bands.", "Without spin–orbit coupling, a narrow gap in r²SCAN+rVV10 of a compound of Sb, Te, Hg or Tl can be too wide as well as too narrow."], "caution": "Some of these results are doubtful; see the notes after them.", "values": {"refractive_index_at_long_wavelengths": 3.43, "electronic_permittivity": 11.8, "refractive_index_at_589_nm": 3.98, "refractive_index_at_589_nm_by_polarisation": {"nearly perpendicular to the bc plane": 3.8, "along b": 4.04, "at 3° from c": 4.09}, "birefringence_at_long_wavelengths": 0.399, "birefringence_at_589_nm": 0.291, "abbe_number": null, "onset_of_direct_absorption_at_1_per_μm_eV": 0.55, "onset_above_band_gap_eV": 0.07, "onset_of_direct_absorption_at_10_per_μm_eV": 2.1, "direct_absorption_at_589_nm_per_μm": 10, "efficiency_of_an_ideal_solar_cell_0.5_μm_thick_by_direct_absorption_percent": 11.9}, "structure": {"cell": {"a": 8.29, "b": 4.287, "c": 9.812, "beta": 100.94}, "sites": [["La", "2e", 0.1874, 0.25, 0.267], ["Mg", "2e", 0.6606, 0.25, 0.1538], ["Au", "2e", 0.0791, 0.25, 0.5793], ["Te", "2e", 0.0931, 0.25, 0.8637], ["Te", "2e", 0.5826, 0.25, 0.8524], ["Te", "2e", 0.714, 0.25, 0.4707]], "relaxed_in": "r²SCAN+rVV10", "starting_structure": "a calculated one from the Alexandria database"}, "ground_state": {"method": "r²SCAN+rVV10", "program": "dft", "energy_above_hull_meV_per_atom": 67, "magnetic_order": "none"}, "notes_on_the_results": {"notes": ["Every transition is moved up by 0.30 eV, which makes the least direct gap 0.55 eV, as in HSE06. The band gap in HSE06 is 0.48 eV, and without phonons nothing is absorbed between the two.", "The transition across r²SCAN+rVV10's least direct gap, at a point near k = (0.01, 0, 0.19), is weak: its Kane energy 2|p|²/m is 0.60 eV, as a mean over polarisations. The first transition at that point whose mean Kane energy is 1 eV or more lies 1.17 eV higher.", "Some polarisation reaches 1 per μm at 0.55 eV, and at 1.72 eV all of them do, a spread of 1.16 eV. The first polarisation lies along b and the last nearly perpendicular to the ab plane, 90° apart. In between, the strongest absorption falls back to 1.9 per μm, at 1.05 eV.", "Up to 8 eV, the mean ε₂, smoothed by 0.1 eV, has peaks of 2.2 at 0.7 eV and 12 at 3.8 eV.", "Light of 589 nm lies above the direct gap, so the index there is the real part of a complex one, which we haven't tested and which can change fast with the wavelength. The mean index rises by 0.1124 from 656 to 486 nm, for an Abbe number of 26.5, which doesn't count, since the crystal absorbs at or near those wavelengths.", "Sunlight (AM1.5G) offers 66.8 mA/cm² above the band gap of 0.48 eV, of which a film 500 nm thick on a mirror, with no reflection at its front, absorbs 58.1 by direct transitions. With only the radiative loss of a perfect absorber with that gap, a film's efficiency would be 11.9%. That is as uncertain as the absorption near the edge.", "The shift exceeds the gap that it corrects, so the strength of the absorption near the edge is uncertain. If p, d or f levels of Au and Te form a band edge, spin–orbit coupling mixes them, which can brighten a weak or forbidden transition, though not one that parity forbids, and can shrink the spread between polarisations. r²SCAN+rVV10 misplaces the f levels of La, so the transitions from or to them are unreliable.", "Spin–orbit coupling, which is left out, narrows the least direct gap by 0.10 eV, and may move the onsets by as much.", "Spin–orbit coupling may invert these bands, which would make this spectrum's edge false.", "The onsets share the error of HSE06's gap. In our tests on 27 semiconductors to which it gave under 1 eV, HSE06 missed the measured gap by 0.2 eV on average."]}, "run_times": {"this_property": ["HSE06 single point with band energies, 3 runs (12 atoms, 48 k-points): from 34 s (bands at 9 k-points) to 41 s (bands at 10 k-points) on 16 vCPUs (AMD EPYC), summing to 1.9 min.", "r²SCAN+rVV10 single point with independent-particle optics (12 atoms, 96 k-points, 48-point k-mesh for the optics, 173 bands, k·p interpolation between the k-points): 38 s on 16 vCPUs (AMD EPYC).", "r²SCAN+rVV10 single point with independent-particle optics (12 atoms, 96 k-points, 1 k-point for the optics, 40 empty bands): 17 s on 16 vCPUs (AMD EPYC).", "Together these used 45 vCPU-minutes."]}}